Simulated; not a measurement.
{"formula": "C20H18N8NiS4", "space_group": "P-1", "property": "relaxed structure and formation energy", "method": {"name": "r²SCAN+rVV10", "program": "dft", "known_error": "On molecular and organic crystals with hydrogen in our tests, none with a Hubbard U, it put 14 formation energies 0.1 eV per atom below their measured enthalpies, and made volumes 5% too small, on average. Its competing phases and elements may have used any of our builds. Put on one zero, their energies agreed within 0.13 meV per atom in nine of ten, but about one magnetic run in fifty ended in another state."}, "notes": ["The hull is built from a list of measured and predicted phases of these elements, in the same method. Most of those were relaxed by a learned potential and then loosely by DFT, which in a few left the potential's cell as it was.", "In our tests the cohesive energies of 22 transition metals missed by 0.4 eV per atom on average, and a compound carries its elements' errors in proportion.", "The formation energy leaves out zero-point energy, which matters with so much hydrogen, and in our tests those of compounds rich in N–H bonds lay 0.06 to 0.19 eV per atom below their measured enthalpies.", "The cohesive energy is relative to free atoms, and not to free molecules.", "An organic compound can lie far above the hull and still keep, since its bonds change only over high barriers.", "The groups are judged by their atoms' distances, and leave out bonds to metals.", "A label such as C1 counts that element's sites, in the structure's order.", "The formation energy is relative to ferromagnetic fcc Ni, graphite, N₂ molecules, H₂ molecules and orthorhombic S₈.", "Our list of phases has no other structure of this formula, so none was compared."], "caution": "Some of these results are doubtful; see the notes after them.", "values": {"formation_energy_eV_per_atom": 0.067, "energy_above_hull_meV_per_atom": 283, "cohesive_energy_eV_per_atom": 4.87, "band_gap_eV": 1.19, "gap_is_direct": false, "least_direct_gap_eV": 1.25, "density_g_per_cm3": 1.63, "volume_Å3_per_atom": 11.14, "magnetic_order": "none", "covalent_groups_of_non_metals_per_formula_unit": {"C4N2S2": 2, "C6H9N2": 2}, "dimensions_of_bonding": 0, "is_polar": false, "nearest_neighbours_Å": {"N–H": 1.02, "C–H": 1.08, "C–N": 1.16, "C–C": 1.37, "C–S": 1.73, "Ni–S": 2.15}, "neighbours": {"Ni": "4 S at 2.15 Å [NiS₄ square]", "C1 and C3": "2 C at 1.38 to 1.40 Å (123 to 124° apart) and 1 S at 1.73 Å", "C2 and C4": "1 N at 1.16 Å and 1 C at 1.40 Å (N–C–C 176 to 178°)", "C5 and C9": "1 H at 1.08 Å and 2 C at 1.37 to 1.40 Å (C–C–C 121°)", "C6 and C10": "1 H at 1.08 Å, 1 N at 1.35 Å and 1 C at 1.37 to 1.38 Å (N–C–C 120°)", "C7": "3 H at 1.09 Å and 1 C at 1.49 Å", "C8": "3 C (2 at 1.40 and 1 at 1.49 Å)", "N1 and N2": "1 C at 1.16 Å", "N3": "2 C at 1.35 Å and 1 N at 1.39 Å", "N4": "2 H at 1.02 and 1.03 Å (111° apart) and 1 N at 1.39 Å", "H1, H2, H3, H5, H6, H7 and H9": "1 C at 1.08 to 1.09 Å", "H4": "1 N at 1.02 Å, facing 1 N at 2.06 Å (N–H···N 159°)", "H8": "1 N at 1.03 Å, facing 1 N at 1.95 Å (N–H···N 171°)", "S1 and S2": "1 C at 1.73 Å and 1 Ni at 2.15 Å (C–S–Ni 104°)"}, "lowest_mixture_of_other_formulas": [{"formula": "C", "share_of_atoms": 0.346}, {"formula": "(NH4)2S", "space_group": "Fm-3m", "share_of_atoms": 0.342, "formation_energy_eV_per_atom": -0.377, "structure_is_from": "OQMD"}, {"formula": "C3H6N6", "space_group": "P2_1/c", "share_of_atoms": 0.229, "formation_energy_eV_per_atom": -0.23}, {"formula": "NiS2", "space_group": "Pa-3", "share_of_atoms": 0.059, "formation_energy_eV_per_atom": -0.46, "structure_is_from": "the Materials Project"}, {"formula": "(NH4)2S5", "space_group": "P2_1/c", "share_of_atoms": 0.025, "formation_energy_eV_per_atom": -0.3, "structure_is_from": "the Materials Project"}], "energy_above_that_mixture_meV_per_atom": 283}, "structure": {"cell": {"a": 7.307, "b": 9.104, "c": 9.481, "alpha": 92.6, "beta": 106.2, "gamma": 108.43}, "sites": [["Ni", "1a", 0, 0, 0], ["C", "2i", 0.0907, 0.1457, 0.3211], ["C", "2i", 0.1165, 0.2568, 0.4392], ["C", "2i", 0.1557, 0.0195, 0.339], ["C", "2i", 0.2509, 0.9873, 0.4785], ["C", "2i", 0.2617, 0.5106, 0.0191], ["C", "2i", 0.2686, 0.5252, 0.8769], ["C", "2i", 0.3614, 0.6182, 0.2886], ["C", "2i", 0.3728, 0.6346, 0.135], ["C", "2i", 0.4929, 0.7719, 0.0999], ["C", "2i", 0.4978, 0.7825, 0.9564], ["N", "2i", 0.1334, 0.3529, 0.5315], ["N", "2i", 0.3301, 0.9564, 0.5916], ["N", "2i", 0.3855, 0.6606, 0.8478], ["N", "2i", 0.3994, 0.6742, 0.7055], ["H", "2i", 0.1671, 0.4003, 0.0394], ["H", "2i", 0.1843, 0.4329, 0.7834], ["H", "2i", 0.2032, 0.578, 0.2874], ["H", "2i", 0.2878, 0.5812, 0.6342], ["H", "2i", 0.4424, 0.7287, 0.3628], ["H", "2i", 0.4097, 0.1148, 0.0768], ["H", "2i", 0.416, 0.1273, 0.8158], ["H", "2i", 0.3834, 0.7779, 0.6772], ["H", "2i", 0.4249, 0.5297, 0.3327], ["S", "2i", 0.0326, 0.8278, 0.8552], ["S", "2i", 0.1208, 0.8922, 0.1844]], "relaxed_in": "r²SCAN+rVV10", "before_relaxation": {"source": "a measured one from the Crystallography Open Database", "space_group": "P-1", "cell": {"a": 7.678, "b": 9.095, "c": 9.665, "alpha": 93.12, "beta": 104.52, "gamma": 108.81}, "sites": [["Ni", "1a", 0, 0, 0], ["C", "2i", 0.0848, 0.1475, 0.3142], ["C", "2i", 0.1076, 0.2582, 0.4332], ["C", "2i", 0.1515, 0.0259, 0.3304], ["C", "2i", 0.2452, 0.9981, 0.4683], ["C", "2i", 0.2604, 0.5155, 0.0066], ["C", "2i", 0.2615, 0.5345, 0.8667], ["C", "2i", 0.3723, 0.6146, 0.2737], ["C", "2i", 0.3775, 0.6333, 0.1208], ["C", "2i", 0.4965, 0.7687, 0.0869], ["C", "2i", 0.4972, 0.7824, 0.9466], ["N", "2i", 0.1225, 0.3506, 0.5237], ["N", "2i", 0.3189, 0.9732, 0.579], ["N", "2i", 0.379, 0.6656, 0.8401], ["N", "2i", 0.3879, 0.6838, 0.6984], ["H", "2i", 0.18, 0.4223, 0.0251], ["H", "2i", 0.1802, 0.4556, 0.7909], ["H", "2i", 0.2639, 0.5245, 0.2731], ["H", "2i", 0.3169, 0.6097, 0.6282], ["H", "2i", 0.3615, 0.7068, 0.3187], ["H", "2i", 0.4205, 0.1274, 0.0748], ["H", "2i", 0.4236, 0.1491, 0.8399], ["H", "2i", 0.4644, 0.7692, 0.6817], ["H", "2i", 0.4882, 0.6007, 0.3268], ["S", "2i", 0.0332, 0.8263, 0.8562], ["S", "2i", 0.1257, 0.8984, 0.1802]]}}, "measured": ["Measured at an unlisted temperature: a = 7.678 Å, b = 9.095 Å, c = 9.665 Å, α = 93.12°, β = 104.52° and γ = 108.81° (Liu et al., Acta Crystallographica E, 2008; COD 2218729). The relaxed volume is 7.1% smaller. In the measured cell, the relaxed fractional coordinates put every atom but H within 0.23 Å of its measured place, and every H within 0.81 Å. A measured place of H is often rough, above all where it was found with X-rays, which hardly see H and put it too near the atom that it is bonded to. One C atom's nearest N in the measured crystal lies at 1.14 Å, and in the relaxed one those two lie 1.16 Å apart. Either the calculation or the measurement may be at fault, since published coordinates are often much less sure than the cell."], "notes_on_the_results": {"notes": ["DFT reaches this structure both by itself and after a learned potential has taken the relaxation's first steps. No distortion of lower symmetry was looked for, except any that an order of spins or orbitals brings, so the crystal may be unstable against one.", "Its volume ends 7% smaller than in the measured structure from which it began. The calculation leaves out thermal and zero-point expansion.", "The strongest bonds, judged by their lengths, form separate NiC₈N₄S₄ and C₆H₉N₂ groups, and the shortest contact between those is N–H at 1.95 Å. Between atoms other than H it is N–N at 2.97 Å.", "No moments survive from a start with parallel spins.", "Other spin states of Ni were relaxed from the one that is given, of a net 0 μB per Ni, with any net moment held. They kept its symmetry, so another distortion could lower them. The state of 2 μB lies 653 meV per Ni higher, and has no gap, so it may well need such a distortion.", "The band gap is indirect, from the zone-boundary point k = (0, 0.5, −0.5) to a point near k = (−0.3, 0.07, 0.04). The least direct gap lies at the zone-boundary point k = (0.5, 0, 0). Here k is in the reciprocal axes of the conventional cell.", "In our tests on crystals of molecules, so narrow a gap in r²SCAN+rVV10 was typically 40 to 50% narrower than HSE06's."]}, "run_times": {"relaxation_and_ground_state": ["The learned potential PET-OMat, first guess at the structure, which DFT may not use (51 atoms): 41 s on 4 vCPUs (AMD EPYC).", "r²SCAN+rVV10 single point, 3 runs (51 atoms, spin-polarised): from 14 s (18 k-points) to 38 s (80 k-points) on 16 vCPUs (AMD EPYC), summing to 68 s.", "r²SCAN+rVV10 relaxation, 8 runs (51 atoms): from 8 s (12 k-points, 2 steps) to 51 s (80 k-points, spin-polarised, 2 steps) on 16 vCPUs, summing to 4.2 min.", "r²SCAN+rVV10 single point with band energies, 2 runs (51 atoms, 18 k-points): 17 s (bands at 67 k-points) and 19 s (bands at 76 k-points) on 16 vCPUs (AMD EPYC).", "Together these used 97 vCPU-minutes."]}}